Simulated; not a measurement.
{"title": "On LaCl₃(10-10), one La atom takes 3 dmae in exchange for the surface's halide", "sort": "ligand exchange", "process": "A model of a step in thermal atomic layer etching. Materials and reagents are varied systematically, so this pair needn't be a known or workable etch.", "surface": "LaCl₃(10-10). The reacting atom is one of the top La atoms, chosen for its low coordination. It starts with 8 Cl as neighbours, of which no Cl is terminal.", "notation": "Each energy is that of its equation's right side less the left, so it's negative where energy is released. What isn't in square brackets is a gas. dmae is 2-dimethylaminoethoxide.", "series": [{"series": "On LaCl₃(10-10), one La atom takes 3 of an anionic ligand in exchange for the surface's halide", "what_changes": "the ligand", "here": "dmae"}, {"series": "On LaCl₃(10-10), one La atom takes one dmae after another", "what_changes": "their number", "here": 3}, {"series": "On chlorides, heavier halides and chlorinated surfaces, a metal atom takes as many dmae as its valence", "what_changes": "the surface", "here": "LaCl₃(10-10)"}], "method": {"slab": "The slab was cut from the crystal, at r²SCAN+rVV10's lattice, as a stoichiometric and nonpolar one whose ending the learned potential PET-MAD chose. Both its sides were relaxed in r²SCAN+rVV10 before its lowest atoms were held. For this record DFT relaxed all but the 24 held atoms of the slab's 96 (La₂₄Cl₇₂), in a periodic cell of 14.92 by 15.09 Å at 60° (1.96 nm²) that is 32.5 Å high.", "dft": "Plane-wave PAW DFT in our DFT code, with a cutoff of 570 eV (around which the plane waves fade out), the Γ point alone, Gaussian smearing of 0.02 eV and a dipole correction. Each gas is one molecule in a box, at the same cutoff. Structures were converged on r²SCAN+rVV10's own forces, to 0.03 eV/Å unless a doubt says otherwise, by our optimiser, in which a learned potential only chooses the next point. Each energy is then a single point with a search for lower electronic states, magnetic ones included. The values in HSE06-D3(BJ), rev-vdW-DF2, RPBE and ωB97M-V are such single points on r²SCAN+rVV10's structures, and not those methods' own minima or saddles. RPBE has no dispersion term, so can put a state that dispersion binds, as it does a large adsorbed molecule, far too high.", "search": "Each changed surface was searched with the potential PET-MAD-S 1.6, learned from r²SCAN without spin, with D3(BJ) added, in 432 to 480 relaxations from random starts, short hot dynamics, ligands placed anew and hops of anions. Only forms in which every ligand is whole and bonded to the reacting atom, and no other metal atom has moved by over 1.6 Å, were counted. Those counts include a deeper search, from new starts and with more moves of anions, for the surface with 2 dmae on its La atom and 2 Cl fewer, the surface with 3 dmae on its La atom and 3 Cl fewer and the surface without its La atom and 3 Cl. The vacancy was also searched without the limit on moves, which gained 0.1 eV at most. Molecules' shapes and spins were searched with the learned potential OrbMol-v2. DFT relaxed the lowest one or few of each, and its own lowest is given. A lower form may exist.", "crystal": "The bulk crystal is LaCl₃ in the space group P6_3/m, relaxed in r²SCAN+rVV10, with a 4×4×5 mesh of k-points."}, "known_errors": ["This sort missed our check against the temperatures at which chlorosilanes and TiCl₄ begin to etch fluoride powders, which tests only an order. Over 17 cases, the energy of an atom's whole removal from one flat face in r²SCAN+rVV10 put 28 of 38 like pairs (74%) in the measured order, where the mark was 75% and chance gives 50%. Those cases rest on seven slabs, and no other ligand or sort of surface was tested.", "A search with twice the effort and another seed led DFT to a form of one of the changed surfaces over 0.1 eV lower in 11 of 46 repeated cases (by up to 1.33 eV). Those repeats were made without any deeper search. On halides, slabs with 1.5 to 2.1 times the atoms changed 12 cases' energies by 0.076 eV on average (2.1% of their mean size), and by at most 0.22. VASP, on the same structures and where it found the same total moments, changed 26 cases' energies by 0.035 eV on average (1.3% of their mean size), and by at most 0.18. A finer k-mesh changed 24 cases' energies by 0.007 eV on average (0.2% of their mean size), and by at most 0.08.", "With two or more ligands on the atom, one search alone can miss a far lower form. ", "Molecules and crystals passed our check of the changes between like cases, against measured or tabulated enthalpies, which include the vibrations that these energies lack. r²SCAN+rVV10's mean errors, with their shares of the enthalpies' mean size, were 0.17 eV (5%) for 19 sublimations of halides, 0.10 eV (9%) for 13 gaseous dimers and adducts, 0.31 eV (33%) for 9 gas reactions that each exchange two to four F for Cl (half of it from InF₃ alone) and 0.33 eV (35%) for 4 reactions that form gaseous acetylacetonates. In the first two groups its values mostly lie above the enthalpies. On r²SCAN+rVV10's structures the four shares were 4, 8, 50 and 52% in HSE06-D3(BJ); 11, 10, 39 and 46% in rev-vdW-DF2; 43, 42, 41 and 53% in RPBE; 4, 5, 35 and 24% in ωB97M-V.", "Energies are electronic ones, extrapolated to no smearing, with no zero-point, thermal or entropy terms and no spin–orbit coupling. They hold for this slab and coverage, and the slab's size wasn't varied for this case.", "These are differences between minima. No barrier was calculated, nor any decomposition of the ligands, and each gas is the one written molecule, though some would condense or form larger ones."], "values": [{"quantity": "energy to take up the last ligand from its acid", "definition": "[the surface with 2 dmae on its La atom and 2 Cl fewer] + Hdmae → [the surface with 3 dmae on its La atom and 3 Cl fewer] + HCl", "eV": {"r²SCAN+rVV10": 0.47, "HSE06-D3(BJ)": 0.57, "rev-vdW-DF2": 0.47, "RPBE": 1.5, "ωB97M-V": 0.38}, "agreement": "The 4 methods with dispersion agree on the sign, and span 0.19 eV, or 40% of r²SCAN+rVV10's value. RPBE, without dispersion, has the same sign as r²SCAN+rVV10."}, {"quantity": "energy for the atom to leave with its ligands", "definition": "[the surface with 3 dmae on its La atom and 3 Cl fewer] → [the surface without its La atom and 3 Cl] + La(dmae)₃", "eV": {"r²SCAN+rVV10": 5.13, "HSE06-D3(BJ)": 5.27, "rev-vdW-DF2": 4.6, "RPBE": 0.85, "ωB97M-V": 5.84}, "agreement": "The 4 methods with dispersion agree on the sign, and span 1.24 eV, or 24% of r²SCAN+rVV10's value. RPBE, without dispersion, has the same sign as r²SCAN+rVV10."}, {"quantity": "energy for the atom to leave as its plain halide", "definition": "[the starting surface] → [the surface without its La atom and 3 Cl] + LaCl₃", "eV": {"r²SCAN+rVV10": 4.93, "HSE06-D3(BJ)": 5.1, "rev-vdW-DF2": 4.51, "RPBE": 2.21, "ωB97M-V": 5.44}, "agreement": "The 4 methods with dispersion agree on the sign, and span 0.93 eV, or 19% of r²SCAN+rVV10's value. RPBE, without dispersion, has the same sign as r²SCAN+rVV10."}, {"quantity": "energy of the whole removal from this site", "definition": "[the starting surface] + 3 Hdmae → [the surface without its La atom and 3 Cl] + La(dmae)₃ + 3 HCl", "eV": {"r²SCAN+rVV10": 5.35, "HSE06-D3(BJ)": 5.65, "rev-vdW-DF2": 4.78, "RPBE": 3.53, "ωB97M-V": 5.78}, "agreement": "The 4 methods with dispersion agree on the sign, and span 1.00 eV, or 19% of r²SCAN+rVV10's value. RPBE, without dispersion, has the same sign as r²SCAN+rVV10."}, {"quantity": "energy of the whole removal from the bulk crystal", "definition": "[one La atom's share of the bulk crystal] + 3 Hdmae → La(dmae)₃ + 3 HCl", "eV": {"r²SCAN+rVV10": 3.91, "HSE06-D3(BJ)": 4.21, "rev-vdW-DF2": 3.46, "RPBE": 2.81, "ωB97M-V": 4.13}, "agreement": "The 4 methods with dispersion agree on the sign, and span 0.75 eV, or 19% of r²SCAN+rVV10's value. RPBE, without dispersion, has the same sign as r²SCAN+rVV10."}], "states": {"about": "All of these are r²SCAN+rVV10's, unless a key names another method. An atom's number is its place in the cell, and a bonded neighbour is any atom within about 1.3 times the sum of the covalent radii. A slab's gap and edges are those of the whole thin slab at its k-points, surface states and underside included, so they aren't the material's own. Where a molecule has no bound empty level, its LUMO is a state of its box. The dipole is the whole cell's, and is positive where its positive end is on top. Numbers differ from state to state. Positions are those of the reacting atom, its ligands and their bonded neighbours, or of the atoms around a vacancy, with the vacuum along +z.", "each": [{"state": "the starting surface", "formula": "La₂₄Cl₇₂", "bonded_neighbours_Å": {"La22": "8 Cl at 2.87 to 3.00"}, "bonds_that_tie_it_to_the_surface_Å": {"La22": [2.87, 2.87, 2.89, 2.93, 2.95, 2.95, 3.0, 3.0]}, "bader_charges_e": {"La22": 2.14}, "gap_eV": {"r²SCAN+rVV10": 4.34, "HSE06-D3(BJ)": 5.71}, "band_edges_from_the_vacuum_eV": {"r²SCAN+rVV10": {"highest_filled": -8.01, "lowest_empty": -3.68}, "HSE06-D3(BJ)": {"highest_filled": -8.57, "lowest_empty": -2.87}}, "dipole_e_Å": -0.01, "positions_Å": "La22 11.19 1.09 16.20; Cl56 10.42 -1.09 14.37; Cl57 13.23 -1.09 16.48; Cl65 12.98 1.09 13.88; Cl75 10.42 3.28 14.37; Cl76 13.23 3.28 16.48; Cl77 8.31 1.09 15.90; Cl85 10.32 -1.09 17.85; Cl89 10.31 3.28 17.85"}, {"state": "the surface with 2 dmae on its La atom and 2 Cl fewer", "formula": "La₂₄C₈H₂₀N₂O₂Cl₇₀", "other_starts_relaxed_by_dft_lie_higher_by_eV": [0.04, 0.07, 0.22], "bonded_neighbours_Å": {"La22": "O111 2.46, O95 2.47, Cl77 2.87, Cl75 2.93, Cl56 2.93, Cl65 2.96, Cl57 3.00, Cl76 3.00"}, "bonds_that_tie_it_to_the_surface_Å": {"La22": [2.87, 2.93, 2.93, 2.96, 3.0, 3.0]}, "ligands'_bonds_to_metal_atoms_Å": ["dmae: O95–La14 2.43, O95–La22 2.47, N98–La14 2.84", "dmae: O111–La20 2.43, O111–La22 2.46, N114–La20 2.84"], "rise_from_its_starting_place_Å": -0.13, "bader_charges_e": {"La22": 2.17, "O95": -1.23, "N98": -1.06, "O111": -1.23, "N114": -1.06, "sum over the ligands": -1.3}, "gap_eV": {"r²SCAN+rVV10": 4.06, "HSE06-D3(BJ)": 5.59}, "dipole_e_Å": 1.49}, {"state": "the surface with 3 dmae on its La atom and 3 Cl fewer", "formula": "La₂₄C₁₂H₃₀N₃O₃Cl₆₉", "other_starts_relaxed_by_dft_lie_higher_by_eV": [0.0, 0.09, 0.25], "bonded_neighbours_Å": {"La22": "O126 2.45, O94 2.53, O110 2.65, Cl75 2.91, Cl65 2.92, Cl76 2.93, Cl56 2.96, Cl57 3.02, C111 3.06, C127 3.19"}, "bonds_that_tie_it_to_the_surface_Å": {"La22": [2.91, 2.92, 2.93, 2.96, 3.02]}, "ligands'_bonds_to_metal_atoms_Å": ["dmae: O94–La14 2.42, O94–La22 2.53, N97–La14 2.84", "dmae: O110–La16 2.83, O110–La20 2.60, O110–La22 2.65, C111–La22 3.06, N113–La20 2.79", "dmae: O126–La20 2.40, O126–La22 2.45"], "rise_from_its_starting_place_Å": -0.08, "bader_charges_e": {"La22": 2.17, "O94": -1.23, "N97": -1.06, "O110": -1.23, "N113": -1.08, "O126": -1.24, "N129": -1.04, "sum over the ligands": -2.04}, "gap_eV": {"r²SCAN+rVV10": 3.11, "HSE06-D3(BJ)": 4.6}, "band_edges_from_the_vacuum_eV": {"r²SCAN+rVV10": {"highest_filled": -5.34, "lowest_empty": -2.24}, "HSE06-D3(BJ)": {"highest_filled": -5.99, "lowest_empty": -1.4}}, "dipole_e_Å": 1.57, "positions_Å": "La14 11.25 -3.09 16.38; La16 14.81 3.26 14.13; La20 11.36 5.10 16.53; La22 11.23 1.14 16.12; Cl56 10.46 -1.09 14.33; Cl57 13.38 -0.96 16.40; Cl65 12.99 1.06 13.79; Cl75 10.47 3.27 14.31; Cl76 8.31 1.11 15.88; O94 10.63 -0.98 17.38; C95 10.52 -1.08 18.78; C96 11.86 -1.45 19.40; N97 12.27 -2.82 19.02; C98 11.66 -3.77 19.97; C99 13.73 -2.97 19.13; H100 10.18 -0.14 19.23; H101 9.76 -1.83 19.05; H102 12.62 -0.76 19.03; H103 11.83 -1.36 20.49; H104 12.02 -3.56 20.98; H105 10.58 -3.71 19.94; H106 11.94 -4.79 19.69; H107 14.24 -2.27 18.46; H108 14.06 -2.78 20.16; H109 14.02 -3.99 18.85; O110 13.00 3.09 16.31; C111 13.43 2.67 17.59; C112 14.08 3.77 18.40; N113 13.21 4.94 18.61; C114 12.25 4.68 19.68; C115 14.05 6.08 19.03; H116 12.57 2.28 18.17; H117 14.16 1.85 17.51; H118 14.41 3.36 19.37; H119 14.97 4.10 17.88; H120 11.67 3.79 19.46; H121 11.57 5.53 19.78; H122 12.77 4.53 20.64; H123 13.41 6.95 19.20; H124 14.78 6.32 18.27; H125 14.57 5.83 19.97; O126 10.49 3.06 17.46; C127 9.70 2.58 18.52; C128 8.51 3.46 18.85; N129 8.89 4.75 19.42; C130 9.25 4.62 20.82; C131 7.80 5.71 19.30; H132 9.28 1.59 18.26; H133 10.32 2.42 19.42; H134 7.95 3.64 17.93; H135 7.84 2.91 19.54; H136 10.03 3.88 20.97; H137 9.61 5.58 21.20; H138 8.38 4.32 21.43; H139 7.52 5.84 18.26; H140 6.91 5.39 19.88; H141 8.13 6.68 19.69"}, {"state": "Hdmae", "formula": "C₄H₁₁NO", "bonded_neighbours_Å": {"H1": "O2 0.97"}, "bader_charges_e": {"H1": 0.57, "O2": -1.14, "N5": -1.05}}, {"state": "HCl", "formula": "HCl", "bonded_neighbours_Å": {"H1": "Cl2 1.28"}, "bader_charges_e": {"H1": 0.29, "Cl2": -0.29}}, {"state": "the surface without its La atom and 3 Cl", "formula": "La₂₃Cl₆₉", "other_starts_relaxed_by_dft_lie_higher_by_eV": [0.01, 0.19, 0.56], "bonded_neighbours_Å": {"Cl55": "La13 2.77, La14 2.88", "Cl73": "La21 2.77, La20 2.88", "Cl63": "La17 2.80, La16 2.80", "Cl85": "La20 2.76, La16 2.98", "Cl81": "La14 2.76, La17 2.98", "La14": "Cl81 2.76, Cl54 2.85, Cl55 2.88, Cl59 2.89, Cl82 2.90, Cl56 2.90, Cl76 2.94", "La20": "Cl85 2.76, Cl61 2.85, Cl73 2.88, Cl84 2.89, Cl68 2.89, Cl70 2.90, Cl69 2.93", "La16": "9 Cl at 2.80 to 3.09"}, "gap_eV": {"r²SCAN+rVV10": 4.16, "HSE06-D3(BJ)": 5.48}, "dipole_e_Å": 0.16, "positions_Å": "La14 18.58 9.74 15.98; La16 22.20 16.32 14.21; La20 18.58 18.67 15.98; Cl55 17.50 12.23 15.02; Cl63 20.38 14.20 14.05; Cl73 17.50 16.18 15.02; Cl81 20.50 11.62 16.61; Cl85 20.50 16.79 16.61"}, {"state": "La(dmae)₃", "formula": "LaC₁₂H₃₀N₃O₃", "other_starts_relaxed_by_dft_lie_higher_by_eV": [0.08], "bonded_neighbours_Å": {"La1": "O18 2.26, O34 2.27, O2 2.27, N5 2.70, N37 2.79, N21 2.82"}, "bader_charges_e": {"La1": 2.12, "O2": -1.24, "N5": -1.08, "O18": -1.25, "N21": -1.07, "O34": -1.25, "N37": -1.07}, "homo_lumo_gap_eV": {"r²SCAN+rVV10": 4.52, "HSE06-D3(BJ)": 5.05}, "positions_Å": "La1 10.22 10.01 10.45; O2 8.48 10.69 9.16; C3 7.21 10.15 9.16; C4 7.17 8.84 9.96; N5 7.86 8.98 11.25; C6 7.19 9.94 12.12; C7 8.01 7.69 11.91; H8 6.47 10.85 9.58; H9 6.85 9.92 8.14; H10 6.13 8.49 10.10; H11 7.71 8.07 9.40; H12 7.16 10.92 11.64; H13 7.76 10.03 13.05; H14 6.16 9.63 12.36; H15 8.56 7.82 12.84; H16 8.57 7.02 11.27; H17 7.03 7.24 12.14; O18 10.63 10.86 12.50; C19 10.56 12.19 12.86; C20 10.07 13.05 11.69; N21 10.80 12.76 10.44; C22 10.21 13.53 9.34; C23 12.22 13.06 10.57; H24 9.86 12.37 13.69; H25 11.54 12.57 13.20; H26 10.14 14.13 11.93; H27 9.02 12.83 11.49; H28 10.26 14.61 9.53; H29 9.18 13.22 9.21; H30 10.75 13.32 8.42; H31 12.72 12.89 9.62; H32 12.40 14.11 10.87; H33 12.67 12.41 11.32; O34 10.89 7.87 10.08; C35 11.41 7.36 8.92; C36 11.35 8.39 7.79; N37 11.87 9.70 8.22; C38 13.28 9.62 8.60; C39 11.68 10.68 7.15; H40 10.87 6.46 8.56; H41 12.46 7.03 9.05; H42 10.31 8.54 7.50; H43 11.90 8.03 6.90; H44 13.39 8.96 9.45; H45 13.63 10.62 8.88; H46 13.90 9.25 7.78; H47 12.19 10.39 6.23; H48 10.61 10.79 6.95; H49 12.07 11.65 7.47"}, {"state": "LaCl₃", "formula": "LaCl₃", "bonded_neighbours_Å": {"La1": "Cl3 2.58, Cl4 2.58, Cl2 2.58"}, "bader_charges_e": {"La1": 2.07, "Cl4": -0.69}}]}, "run_times": ["r²SCAN+rVV10 relaxation in our DFT code, with the learned potential PET-MAD choosing the steps, 17 runs (92 to 141 atoms): 38 to 487 s each on 16 vCPUs (AMD EPYC, Intel Xeon).", "r²SCAN+rVV10 single point in our DFT code, with a search for lower electronic states, 17 runs (92 to 141 atoms): 76 to 460 s each on 16 vCPUs (AMD EPYC, Intel Xeon).", "search for low forms with the learned potential PET-MAD and D3(BJ), 9 runs (92 to 141 atoms): 737 to 4,370 s each on 16 vCPUs (AMD EPYC, Intel Xeon).", "search for low forms with the learned potential PET-MAD and D3(BJ) (96 atoms): 1,406 s on 32 vCPUs (AMD EPYC).", "rev-vdW-DF2 single point in our DFT code, with a search for lower electronic states, 5 runs (92 to 141 atoms): 58 to 317 s each on 16 vCPUs (AMD EPYC, Intel Xeon, Intel Xeon Platinum 8375C).", "RPBE single point in our DFT code, with a search for lower electronic states, 5 runs (92 to 141 atoms): 40 to 152 s each on 16 vCPUs (AMD EPYC, AMD EPYC 9755, Intel Xeon).", "HSE06-D3(BJ) single point in our DFT code, with a search for lower electronic states, 3 runs (92 to 96 atoms): 18 to 22 s each on one H200.", "ωB97M-V single point in our DFT code, with a search for lower electronic states, 3 runs (96 to 141 atoms): 46 to 77 s each on one H100.", "HSE06-D3(BJ) single point in our DFT code, with a search for lower electronic states, 2 runs (126 to 141 atoms): 23 to 25 s each on one H100.", "search for a molecule's low forms with the learned potential OrbMol-v2, 4 runs (2 to 49 atoms): 9 to 355 s each on 8 vCPUs (AMD EPYC).", "r²SCAN+rVV10 relaxation of a molecule in our DFT code, with the learned potential OrbMol-v2 choosing the steps, 5 runs (2 to 49 atoms): 13 to 133 s each on 16 vCPUs (AMD EPYC, Intel Xeon).", "r²SCAN+rVV10 single point of a molecule in our DFT code, with a search for lower electronic states, 3 runs (2 to 17 atoms): 37 to 51 s each on 8 vCPUs (AMD EPYC).", "rev-vdW-DF2 single point of a molecule in our DFT code, with a search for lower electronic states, 3 runs (2 to 17 atoms): 21 to 31 s each on 8 vCPUs (AMD EPYC).", "RPBE single point of a molecule in our DFT code, with a search for lower electronic states, 3 runs (2 to 17 atoms): 9 to 18 s each on 8 vCPUs (AMD EPYC).", "HSE06-D3(BJ) single point of a molecule in our DFT code, with a search for lower electronic states (17 atoms): 17 s on one H200.", "ωB97M-V single point of a molecule in our DFT code, with a search for lower electronic states (17 atoms): 19 s on one H200.", "HSE06-D3(BJ) single point of a molecule in our DFT code, with a search for lower electronic states, 2 runs (2 to 4 atoms): 17 to 31 s each on 8 vCPUs (AMD EPYC).", "ωB97M-V single point of a molecule in our DFT code, with a search for lower electronic states, 2 runs (2 to 4 atoms): 60 to 78 s each on 8 vCPUs (AMD EPYC).", "ωB97M-V single point in our DFT code, with a search for lower electronic states, 2 runs (92 atoms): 45 to 48 s each on one H200.", "r²SCAN+rVV10 single point of a molecule in our DFT code, with a search for lower electronic states, 2 runs (49 atoms): 83 to 105 s each on 16 vCPUs (AMD EPYC).", "rev-vdW-DF2 single point of a molecule in our DFT code, with a search for lower electronic states (49 atoms): 72 s on 16 vCPUs (Intel Xeon).", "RPBE single point of a molecule in our DFT code, with a search for lower electronic states (49 atoms): 50 s on 16 vCPUs (AMD EPYC 9755).", "HSE06-D3(BJ) single point of a molecule in our DFT code, with a search for lower electronic states (49 atoms): 14 s on one H100.", "ωB97M-V single point of a molecule in our DFT code, with a search for lower electronic states (49 atoms): 38 s on one H100.", "r²SCAN+rVV10 single point of the bulk crystal in our DFT code, with a search for lower electronic states (8 atoms): 7 s on 16 vCPUs (AMD EPYC).", "rev-vdW-DF2 single point of the bulk crystal in our DFT code, with a search for lower electronic states (8 atoms): 5 s on 16 vCPUs (AMD EPYC).", "RPBE single point of the bulk crystal in our DFT code, with a search for lower electronic states (8 atoms): 5 s on 16 vCPUs (AMD EPYC).", "HSE06-D3(BJ) single point of the bulk crystal in our DFT code, with a search for lower electronic states (8 atoms): 97 s on 16 vCPUs (AMD EPYC).", "ωB97M-V single point of the bulk crystal in our DFT code, with a search for lower electronic states (8 atoms): 18 s on one H200."]}